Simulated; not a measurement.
{"formula": "BaZnGa3", "space_group": "I-4m2", "property": "relaxed structure and formation energy", "method": {"name": "r²SCAN", "program": "dft", "known_error": "On alloys and other crystals with few anions or none in our tests, it missed measured formation enthalpies by 0.05 eV per atom and volumes by 1.5% on average. Its competing phases and elements may have used one too. Put on one zero, their energies agreed within 0.13 meV per atom in nine of ten, but about one magnetic run in fifty ended in another state."}, "notes": ["A learned potential took the relaxation's first steps, and DFT finished it. No distortion of lower symmetry was looked for, except any that an order of spins or orbitals brings, so the crystal may be unstable against one.", "The hull is built from a list of measured and predicted phases of these elements, in the same method. Most of those were relaxed by a learned potential and then loosely by DFT, which in a few left the potential's cell as it was.", "The states at the Fermi level are averaged over about 0.1 eV.", "A label such as Ga1 counts that element's sites, in the structure's order.", "The formation energy is relative to bcc Ba, hcp Zn and α-Ga."], "structure": {"cell": {"a": 4.485, "c": 10.953}, "sites": [["Ba", "2a", 0, 0, 0], ["Zn", "2c", 0, 0.5, 0.25], ["Ga", "2d", 0, 0.5, 0.75], ["Ga", "4e", 0, 0, 0.3788]], "relaxed_in": "r²SCAN", "before_relaxation": {"source": "a calculated one from the Alexandria database", "space_group": "I-4m2", "cell": {"a": 4.553, "c": 10.976}, "sites": [["Ba", "2a", 0, 0, 0], ["Zn", "2c", 0, 0.5, 0.25], ["Ga", "2d", 0, 0.5, 0.75], ["Ga", "4e", 0, 0, 0.3793]]}}, "values": {"formation_energy_eV_per_atom": -0.455, "energy_above_hull_meV_per_atom": 5, "cohesive_energy_eV_per_atom": 2.86, "band_gap_eV": 0.0, "states_at_fermi_level_per_eV_per_atom": 0.33, "unenhanced_sommerfeld_coefficient_mJ_per_K2_per_mol_of_atoms": 0.77, "density_g_per_cm3": 6.21, "volume_Å3_per_atom": 22.03, "magnetic_order": "none", "dimensions_of_bonding": 3, "is_polar": false, "nearest_neighbours_Å": {"Ga–Ga": 2.65, "Zn–Ga": 2.65, "Ba–Ga": 3.44}, "neighbours": {"Ba": "12 Ga (8 at 3.44 and 4 at 3.54 Å) and 4 Zn at 3.54 Å", "Zn": "8 Ga (4 at 2.65 and 4 at 3.17 Å) and 4 Ba at 3.54 Å [distorted cuboctahedron]", "Ga1": "4 Ga at 2.65 Å, 4 Zn at 3.17 Å and 4 Ba at 3.54 Å [distorted cuboctahedron]", "Ga2": "2 Zn at 2.65 Å, 3 Ga at 2.65 Å and 4 Ba at 3.44 Å"}, "lowest_mixture_of_other_formulas": [{"formula": "BaGa4", "space_group": "I4/mmm", "share_of_atoms": 0.577, "formation_energy_eV_per_atom": -0.509, "structure_is_from": "the Materials Project"}, {"formula": "BaZn13", "space_group": "Fm-3c", "share_of_atoms": 0.215, "formation_energy_eV_per_atom": -0.216, "structure_is_from": "the Materials Project"}, {"formula": "BaGa2", "space_group": "P6/mmm", "share_of_atoms": 0.208, "formation_energy_eV_per_atom": -0.577, "structure_is_from": "the Materials Project"}], "energy_above_that_mixture_meV_per_atom": 5}, "notes_on_the_results": {"notes": ["Another structure of this formula, one built by analogy with a form of BaZnIn₃, in space group I4mm, lies 8 meV per atom above the crystal.", "No moments survive from a start with parallel spins."]}, "run_times": {"relaxation_and_ground_state": ["The learned potential PET-MAD, first guess at the structure, which DFT may not use (5 atoms): 12 s on 4 vCPUs (AMD EPYC).", "r²SCAN single point, 4 runs (5 atoms): from 7 s (75 k-points, spin-polarised) to 12 s (864 k-points) on 4 vCPUs (AMD EPYC), summing to 38 s.", "r²SCAN relaxation (5 atoms, 400 k-points, 5 steps): 16 s on 4 vCPUs (AMD EPYC).", "r²SCAN single point with band energies (5 atoms, 400 k-points, bands at 184 k-points): 25 s on 4 vCPUs (AMD EPYC).", "Together these used 6.1 vCPU-minutes."]}}